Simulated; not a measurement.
{"formula": "BaCu2O2", "space_group": "I4_1/amd", "property": "point defect", "of": {"defect": "Ba on Cu's site"}, "method": {"name": "r²SCAN supercell at one k-point, searched from several starting structures in PBEsol, relaxed in VASP, given its energies by single points in our DFT code, corrected for its size, and set against HSE06's band edges", "program": "VASP 6.6.1 for the supercells' structures, with our DFT code for their energies, our DFT code for the band edges and the permittivity, and pydefect 0.10.1 for the correction", "known_error": "This sort of defect wasn't checked systematically, but donors' levels deeper than 0.1 eV were 0.4 eV from measured ones on average, and anion vacancies' 0.6 eV; formation energies were 0.5 eV off for Schottky and Frenkel pairs, nearly all in halides, and a like calculation of neutral oxygen vacancies was 0.8 eV off. All those tests but the oxygen vacancies' had VASP's energies for the supercells, and not our DFT code's. The cells weren't relaxed again in our DFT code, which would usually change the energies only slightly."}, "notes": ["Charges from +1 to −1 were calculated, in a supercell of 50 atoms whose images lie 10.0 Å apart. There, at one mean-value k-point, away from Γ, VASP relaxed seven defect structures with PBEsol, and then, with r²SCAN, the best at each charge that the defect held. A relaxation stops, often at its first step in the second functional, once it is predicted to gain under 4 meV more in the first or 8 meV in the second, and that gain is counted. One that runs out of steps may have up to 50 meV left. The size correction (after Kumagai and Oba) uses a static permittivity of 11.0 to 16.5 by axis.", "O₂ is taken as no richer than at 1000 K and 1 bar, and all else is at 0 K.", "The remaining notes are on the crystal's structure and ground state.", "r²SCAN puts Cu's and Ag's filled d levels too high, so such a compound's gap is typically 0.8 to 1.5 eV too narrow, and can close."], "caution": "Some of these results are doubtful; see the notes after them.", "values": {"host_band_gap_eV": 2.58, "stable_charges": [1, 0], "further_charges_may_be_stable": true, "transition_levels": [{"charges": "+1/0", "above_valence_band_eV": 2.56, "below_conduction_band_eV": 0.02, "kind": "shallow donor"}], "formation_energy_with_fermi_level_at_valence_band_top_eV": {"+1": 0.37, "0": 2.93}, "formation_energy_with_fermi_level_in_mid_gap_eV": 1.66, "growth_for_these_energies": {"favours_the_defect": "most", "chemical_potentials_from_elements_at_0_K_eV": {"Ba": -3.83, "Cu": 0.0}, "in_equilibrium_with": ["elemental Cu", "solid Ba₂CuO₃ from the Materials Project"]}, "opposite_growth": {"chemical_potentials_from_elements_at_0_K_eV": {"Ba": -4.39, "Cu": 0.0}, "in_equilibrium_with": ["elemental Cu", "solid CuO from the Materials Project"], "adds_to_formation_energy_eV": 0.56}}, "structure": {"origin_choice": 2, "cell": {"a": 5.729, "c": 10.033}, "sites": [["Ba", "4a", 0, 0.75, 0.125], ["Cu", "8d", 0, 0, 0.5], ["O", "8e", 0, 0.25, 0.1372]], "relaxed_in": "r²SCAN", "starting_structure": "a measured one from the Crystallography Open Database"}, "ground_state": {"method": "r²SCAN", "program": "our DFT code", "energy_above_hull_meV_per_atom": 0, "magnetic_order": "none"}, "notes_on_the_results": {"notes": ["Aligned by the mean electrostatic potential, HSE06's valence-band top lies 0.84 eV below r²SCAN's, and its conduction-band bottom 0.18 eV above r²SCAN's, whose gap is 1.56 eV with the supercell's settings. Unless it is said below, a deep level stays put while those edges move, so its depth changes by that edge's shift.", "The formation energies and levels are from single points in our DFT code with r²SCAN, at the same k-point, on the structures that VASP relaxed: the perfect cell's and the defect's at charges of +1, 0 and −1. The elements' energies are our DFT code's too, as the chemical potentials are. The structures, the spins, the orbitals that decide which states count and the band masses are VASP's. So are r²SCAN's own gap and band edges above.", "The level (+1/0) is shallow: no deeper state of its electron was found by a search that began in PBEsol, and a hydrogen-like model with a calculated band mass of 0.36 free-electron masses binds it by roughly 0.023 eV.", "At a charge of +1, it has 5 O at 2.50 to 2.76 Å and 3 Cu at 2.99 to 3.03 Å, where Cu had 2 O at 1.83 Å and 2 Cu at 2.86 to 3.22 Å, and lies 1.3 Å off the site, and 3 Cu atoms have moved 0.9 Å away from the defect's site.", "At a charge of −1 each of the search's usual starting structures that settled in PBEsol left the extra electrons in its conduction band, which lies too low, or just below it, in an orbital that reaches far from the defect. In the perfect supercell, the best of nine other k-points puts the lowest empty level 0.27 eV higher than the usual one does. So two distorted starting structures were relaxed again at that k-point, whose total energies can't be set against the usual one's. None gave a settled structure with those electrons localised below the usual k-point's conduction band. A DX centre isn't ruled out.", "With the Fermi level at the valence-band top, the formation energy is 6.21 eV at a charge of −1. By these runs that charge is never stable, and in a larger cell the defect may not keep it.", "Only the nearest neighbours are listed, so longer bonds may be left out. HSE06 often makes so wide a gap too narrow, by a few tenths of an eV or, in the widest, by over 2 eV, so levels may lie further from one edge or both than is given, and one just inside the true gap may be missed. The edges' error also passes into the formation energies of charged states, and of those with a shallow or localised carrier."]}, "run_times": {"this_property": ["Our DFT code, r²SCAN single point, 5 runs: from 9 s (10 atoms, 75 k-points) to 49 s (50 atoms, 1 k-point, spin-polarised) on 4 vCPUs (Intel Xeon), summing to 2.1 min.", "Our DFT code, HSE06 single point (10 atoms, 75 k-points): 19 s on 16 vCPUs (AMD EPYC).", "Our DFT code, r²SCAN single point with band energies (10 atoms, 5×5×5 k-mesh, bands at 4 k-points): 8 s on 4 vCPUs (AMD EPYC).", "Our DFT code, r²SCAN DFPT Γ-point phonons, permittivity and Born charges with their ground state (10 atoms, 5×5×5 k-mesh, 5×5×5 k-mesh for the density and further k-points of its own for the field's response): 31 s on 16 vCPUs (AMD EPYC).", "pydefect, finite-size charge corrections, 7 runs: 2 s each on 4 vCPUs (AMD EPYC), summing to 14 s.", "Its runs, timed or not, include those on the perfect crystal, and any on an element, but not those behind its hull of competing phases."]}}